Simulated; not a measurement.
{"series": "Pb on Ge's site in different crystals, at a charge of 0, as a scatterer of heat", "what_changes": "the host, in order of its own conductivity", "about": "These values are gathered from the members' own records, and the series may have further members that aren't given here. A pair of members is compared in the methods that have both. The methods disagree on it if two put it in opposite orders, each by more than any stated margin, and it's otherwise too close to tell if one is within that margin. Signs are counted likewise. A percentage is null where the mean size is within the margin. Agreement between methods doesn't show that they're right.", "quantities": [{"quantity": "the thermal resistivity that 1e20 defects per cm³ add at 300 K, in m K/kW", "methods_and_checks": ["Each value is from VASP's force constants in that method, our T-matrix for one defect, and phono3py's Boltzmann equation, with our own sum over the three lowest branches. HSE06 and PBEsol take part of their force constants from r²SCAN, so the three aren't independent. Scattering by free carriers is left out, and for dopants that give them the measured added resistivity is typically four times r²SCAN's. For other impurities r²SCAN's is typically off by a factor of 1.6, either way. Both missed our pass mark of 1.5. Defects nearly always lower the conductivity, so the tally of signs says little here."], "members": [{"member": "Ge", "r²SCAN": 12.4, "HSE06": 11.6, "PBEsol": 13.6}, {"member": "ordered SiGe", "r²SCAN": 14.9, "HSE06": 13.8, "PBEsol": 15.0}], "agreement": {"all methods": {"on_each_member's_sign": {"agree": 2, "disagree": 0}, "on_each_pair's_order": {"agree": 1, "disagree": 0}}, "HSE06 against r²SCAN": {"on_each_member's_sign": {"agree": 2, "disagree": 0}, "on_each_pair's_order": {"agree": 1, "disagree": 0}, "mean_difference": -0.95, "mean_absolute_difference_as_percent_of_the_mean_size": 7.0, "mean_absolute_difference_in_changes_between_members_as_percent_of_their_mean_size": 12.0}, "PBEsol against r²SCAN": {"on_each_member's_sign": {"agree": 2, "disagree": 0}, "on_each_pair's_order": {"agree": 1, "disagree": 0}, "mean_difference": 0.65, "mean_absolute_difference_as_percent_of_the_mean_size": 4.8, "mean_absolute_difference_in_changes_between_members_as_percent_of_their_mean_size": 44.0}}}, {"quantity": "the fall in the conductivity, as a mean over directions, at 300 K with 1e20 defects per cm³, in per cent", "methods_and_checks": ["Each value is from VASP's force constants in that method, our T-matrix for one defect, and phono3py's Boltzmann equation, with our own sum over the three lowest branches. HSE06 and PBEsol take part of their force constants from r²SCAN, so the three aren't independent. Scattering by free carriers is left out, and for dopants that give them the measured added resistivity is typically four times r²SCAN's. For other impurities r²SCAN's is typically off by a factor of 1.6, either way. Both missed our pass mark of 1.5. Defects nearly always lower the conductivity, so the tally of signs says little here."], "members": [{"member": "Ge", "r²SCAN": 41.7, "HSE06": 42.5, "PBEsol": 39.6}, {"member": "ordered SiGe", "r²SCAN": 65.6, "HSE06": 64.8, "PBEsol": 61.6}], "agreement": {"margin": 1.0, "all methods": {"on_each_member's_sign": {"agree": 2, "disagree": 0}, "on_each_pair's_order": {"agree": 1, "disagree": 0}}, "HSE06 against r²SCAN": {"on_each_member's_sign": {"agree": 2, "disagree": 0}, "on_each_pair's_order": {"agree": 1, "disagree": 0}, "mean_difference": 0.0, "mean_absolute_difference_as_percent_of_the_mean_size": 1.5, "mean_absolute_difference_in_changes_between_members_as_percent_of_their_mean_size": 6.7}, "PBEsol against r²SCAN": {"on_each_member's_sign": {"agree": 2, "disagree": 0}, "on_each_pair's_order": {"agree": 1, "disagree": 0}, "mean_difference": -3.05, "mean_absolute_difference_as_percent_of_the_mean_size": 5.7, "mean_absolute_difference_in_changes_between_members_as_percent_of_their_mean_size": 7.9}}}, {"quantity": "the guest's mean stiffness against being moved alone, as a change in per cent from that of the atom that it replaces", "methods_and_checks": ["Each value is from VASP's force constants in that method, our T-matrix for one defect, and phono3py's Boltzmann equation, with our own sum over the three lowest branches. HSE06 and PBEsol take part of their force constants from r²SCAN, so the three aren't independent. Scattering by free carriers is left out, and for dopants that give them the measured added resistivity is typically four times r²SCAN's. For other impurities r²SCAN's is typically off by a factor of 1.6, either way. Both missed our pass mark of 1.5."], "members": [{"member": "Ge", "r²SCAN": -8.0, "HSE06": -8.0, "PBEsol": -8.0}, {"member": "ordered SiGe", "r²SCAN": -11.0, "HSE06": -11.0, "PBEsol": -11.0}], "agreement": {"margin": 2.0, "all methods": {"on_each_member's_sign": {"agree": 2, "disagree": 0}, "on_each_pair's_order": {"agree": 1, "disagree": 0}}, "HSE06 against r²SCAN": {"on_each_member's_sign": {"agree": 2, "disagree": 0}, "on_each_pair's_order": {"agree": 1, "disagree": 0}, "mean_difference": 0.0, "mean_absolute_difference_as_percent_of_the_mean_size": 0.0, "mean_absolute_difference_in_changes_between_members_as_percent_of_their_mean_size": 0.0}, "PBEsol against r²SCAN": {"on_each_member's_sign": {"agree": 2, "disagree": 0}, "on_each_pair's_order": {"agree": 1, "disagree": 0}, "mean_difference": 0.0, "mean_absolute_difference_as_percent_of_the_mean_size": 0.0, "mean_absolute_difference_in_changes_between_members_as_percent_of_their_mean_size": 0.0}}}]}